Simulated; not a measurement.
{"formula": "CoZn", "space_group": "P4/mmm", "property": "magnetocrystalline anisotropy and orbital moments", "method": {"name": "r²SCAN with spin–orbit coupling, in the projected form, by second variation, summed by tetrahedra", "program": "dft", "known_error": "On 20 ferromagnetic metals in our tests, given their measured structures and orders, it had the measured easy direction for 16 and the anisotropy constant within a factor of two for 10, but another order can reverse its sign. r²SCAN has no unique form for spins that can tilt. On 60 random magnets with small cells, in the DFT code but with smearing, older PAW data and coarser k-meshes, the spin–orbit part in its multicollinear form, which we trust less, differed from the projected form's by a median of 21%, and had the other sign for 6. In the projected form, second variation came within 10% of self-consistent runs for 56 of the 58 of those that had both."}, "notes": ["The anisotropy is for 0 K, and includes the dipolar energy. We haven't tested the orbital moments against measurements.", "The remaining notes are on the crystal's structure and ground state.", "r²SCAN puts the magnetic metals Cr, Fe and Co too low in energy beside many of their compounds, so one that has been made can seem unstable, most of all where that element is among its competing phases.", "r²SCAN can give a metal moments that are too large, or that the real one lacks, and can choose the wrong order."], "caution": "The crystal's structure or ground state is in some doubt; see the notes after the results.", "structure": {"cell": {"a": 2.513, "c": 3.815}, "sites": [["Co", "1a", 0, 0, 0], ["Zn", "1d", 0.5, 0.5, 0.5]], "relaxed_in": "r²SCAN", "starting_structure": "a calculated one from the Alexandria database"}, "values": {"anisotropy_constant_MJ_per_m3": -1.69, "anisotropy_energy_meV_per_magnetic_atom": -0.25, "easy_plane_at_right_angles_to": "c", "direction_is_clear_of_the_k_point_error": true, "orbital_moments_μB": {"spins along c": {"Co": 0.08}, "spins along a": {"Co": 0.075}}}, "ground_state": {"method": "r²SCAN", "program": "dft", "energy_above_hull_meV_per_atom": 71, "magnetic_order": "antiferromagnetic"}, "notes_on_the_results": {"notes": ["In the calculated order, spins are parallel out to 3.55 Å, and opposed in all of the Co–Co pairs at 3.82 Å and in all at 4.57 Å. The real crystal's pattern can be another.", "Spin–orbit coupling is added to the collinear state by second variation. In r²SCAN the spin moments within atomic spheres are Co ±1.82 μB.", "The spins lie in the plane at right angles to c. Along c they cost 0.255 meV per magnetic atom more, so K = −1.69 MJ/m³, to within about 0.05 from the k-points and how they are summed.", "In meV per magnetic atom, the energy along a less that along c is made of −0.173 from spin–orbit coupling in second variation with smearing, −0.009 from removing the smearing and −0.072 from the dipolar fields between the atoms (without a sample's shape). Half the change in each element's spin–orbit energy is Co −0.101, Zn −0.064. That splits what two elements cause together equally between them, and would add up to the first part if second order were exact.", "Orbital moments are means over a site's atoms, projected on orthogonalised (Löwdin) atomic orbitals, in second variation, and positive where parallel to the atom's spin.", "The dipolar part is summed over the spin density of the run without spin–orbit coupling. It leaves out each atom's field on itself, taking an atom to be all the points that lie nearest to it.", "In its projected form, r²SCAN sees the spin density only along the direction that is being tested, so a tilt of the spins away from that direction has no exchange field.", "The finest k-mesh has 9,000 points. The directions' energies are summed on it by tetrahedra, which have no smearing but converge more slowly with the k-mesh. The density, the spin and orbital moments and the elements' shares have a Gaussian smearing of 0.1 eV. The PAW data and the cutoff, of 561 eV, are the defaults of the DFT code.", "The remaining notes are on the crystal's structure and ground state.", "Another structure of this formula, one from Alexandria in space group P4/nmm, lies 9 meV per atom below the crystal."]}, "run_times": {"this_property": ["r²SCAN single point (4 atoms, 1,125 k-points, spin-polarised): 9 s on 4 vCPUs (Intel Xeon).", "NumPy and SciPy, dipolar sum over the spin density: 1 s on 4 vCPUs (Intel Xeon).", "r²SCAN single point with force-theorem magnetic anisotropy, continued from the converged state (4 atoms, 1,125 k-points, 9,000-point k-mesh for the non-self-consistent bands, spin-polarised): 94 s on 4 vCPUs (Intel Xeon).", "Together these used 6.9 vCPU-minutes."]}}